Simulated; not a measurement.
{"formula": "InTaS2", "space_group": "P-6m2", "property": "Bader charges", "method": {"name": "r²SCAN, with Bader's analysis of the density", "program": "our DFT code", "known_error": "In our tests on over 100 crystals, our DFT code's and VASP's mean charges of an element differed by 0.01 e in the median, and by about 0.3 e at most, in perchlorates, where our DFT code's match a calculation with all the electrons."}, "notes": ["A Bader charge is not an oxidation state: in a salt it's usually smaller, and in an alloy it also counts how the atoms share the space.", "Our own script averages the atoms' charges, and gives any maximum of the density on a bond between two like atoms of a non-metal or metalloid to those atoms.", "Electrons between the atoms, as in an electride, count as an atom's unless the density has a maximum there.", "The values leave out spin–orbit coupling."], "caution": "The crystal's structure or ground state is in some doubt; see the notes after the results.", "values": {"mean_charges_e": {"In": 0.37, "Ta": 1.71, "S": -1.04}, "mean_basin_volumes_Å3": {"In": 27.0, "Ta": 12.9, "S": 21.9}}, "structure": {"cell": {"a": 3.31, "c": 8.817}, "sites": [["In", "1a", 0, 0, 0], ["Ta", "1d", "1/3", "2/3", 0.5], ["S", "2g", 0, 0, 0.3235]], "relaxed_in": "r²SCAN", "starting_structure": "a calculated one from the Materials Project"}, "ground_state": {"method": "r²SCAN", "program": "our DFT code", "energy_above_hull_meV_per_atom": 0, "magnetic_order": "none"}, "notes_on_the_results": {"notes": ["The remaining notes are on the crystal's structure and ground state.", "Learned potentials relaxed some other structures of this formula and put them higher, and DFT didn't calculate them, so one may still be lower."]}, "run_times": {"this_property": ["Our DFT code, r²SCAN single point with Bader charges (4 atoms, 3,200 k-points): 12 s on 4 vCPUs (AMD EPYC)."]}}